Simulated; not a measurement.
{"formula": "Ca5Cu2Au", "space_group": "I4/mcm", "property": "optical response and colour of a metal", "method": {"name": "r²SCAN", "program": "dft", "known_error": "In our tests on 21 metals, its reflectance near 633 nm missed the measured one by 4 percentage points in the median, but by 19 to 28 in copper, TiN and AuAl₂, and in an earlier test by 38 in VN."}, "notes": ["The spectrum is that of independent particles, without local fields or spin–orbit coupling. The free electrons' damping isn't calculated, but taken as 0.1 eV. The transitions between bands are smeared by 0.1 eV, and their lifetimes, which would smooth peaks and dips, are left out.", "A reflectance is a flat surface's at normal incidence, and the colour is that of its mirror reflection in daylight. They and ε are means over polarisations. The film is free-standing and has that mean ε, and the sunlight is AM1.5G. The sphere is far smaller than the wavelength, and a value for a range is a mean over photon energy.", "r²SCAN puts the filled d bands of Cu too high, so any transitions from them begin too low, in a true metal by some tenths of an eV.", "The lowest plasmon is taken as the first energy at which ε₁ rises through zero with an ε₂ under 2, or under 5 if that zero is sharp. The strongest peak of energy loss can lie far higher."], "values": {"unscreened_plasma_energy_of_free_electrons_eV": 3.15, "least_unscreened_plasma_energy_over_polarisations_eV": 2.97, "polarisation_of_plasmon_and_onset": "none, as they are those of the mean ε", "lowest_plasmon_eV": 4.46, "interband_onset_eV": null, "width_of_clear_window_above_plasmon_eV": 0.0, "reflectance_percent": {"450 nm": 62, "550 nm": 67, "633 nm": 70, "650 nm": 70}, "permittivity_at_633_nm": {"ε1": -10, "ε2": 9.1}, "interband_ε2": {"0.5 eV": 60, "0.75 eV": 52, "1 eV": 41, "1.25 eV": 24, "1.5 eV": 16, "2 eV": 8.5, "3 eV": 3.3, "5 eV": 3.5}, "plasmonic_quality_−ε1/ε2_at_633_nm": 1.1, "colour_CIELAB": {"L*": 86, "a*": 0, "b*": 5, "C*": 5}, "sunlight_absorbed_by_an_opaque_piece_percent": 31, "daylight_through_a_10_nm_film_percent": 46, "width_of_hyperbolic_range_eV": 0.0, "absorption_of_a_small_sphere_in_water_um2_per_um3": {"400 to 700 nm": 47, "700 to 1350 nm": 4.8}, "mean_interband_ε2_from_800_to_2500_nm": 37}, "structure": {"cell": {"a": 7.63, "c": 14.758}, "sites": [["Ca", "4c", 0, 0, 0], ["Ca", "16l", 0.174, 0.674, 0.1437], ["Cu", "8h", 0.3891, 0.8891, 0], ["Au", "4a", 0, 0, 0.25]], "relaxed_in": "r²SCAN", "starting_structure": "a calculated one from the Alexandria database"}, "ground_state": {"method": "r²SCAN", "program": "dft", "energy_above_hull_meV_per_atom": 11, "magnetic_order": "none"}, "notes_on_the_results": {"notes": ["The free electrons' plasma energy is 3.15 eV (3.2 across c and 3.0 along c). With the transitions between bands, the lowest plasmon lies at 4.46 eV, where the mean ε₁ rises through zero and ε₂, with the free electrons' part, is 2.3. With such a loss a zero counts only if its width is under a fifth of its energy, and this one's width is 0.77 eV. By axis, the lowest plasmons are: 4.45 eV across c and none under 8 eV (a zero at 4.50 eV is too damped) along c.", "Up to 8 eV, the mean ε₂ of the transitions between bands has a local peak of 3.9 at 5.2 eV. It is already over 1 at 0.3 eV, the lowest energy that is looked at, so no onset is given. It is over 1 at the plasmon, so no clear window, in which it would stay under 1, opens there.", "Between 0.5 and 5 eV, a small sphere of it in water absorbs with its most prominent peak at 2.90 eV, where its cross-section for each volume is 95 μm² per μm³ and ε is −2.9 + 3.0i for the polarisation that absorbs most. The sphere's plasmon needs ε₁ near −3.5 and a small ε₂.", "From 5.13 eV to 5.29 eV, ε₁ is negative for one polarisation and positive for another. But to count as hyperbolic it has to be larger in size than ε₂ in both, and no such range is 0.05 eV wide. Within that stretch it comes nearest at 5.20 eV, where ε is 0.35 + 3.8i across c and −0.37 + 4.0i along c."]}, "run_times": {"this_property": ["r²SCAN single point with independent-particle optics (16 atoms, 147 k-points, 277 bands, k·p interpolation between the k-points): 3.5 min on 4 vCPUs (AMD EPYC)."]}}